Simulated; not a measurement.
{"title": "On LiF(100), one Li atom takes 1 py", "sort": "ligand addition", "process": "A model of a step in thermal atomic layer etching. Materials and reagents are varied systematically, so this pair needn't be a known or workable etch.", "surface": "LiF(100). The reacting atom is one of the top Li atoms, chosen for its low coordination. It starts with 5 F as neighbours, of which no F is terminal.", "notation": "Each energy is that of its equation's right side less the left, so it's negative where energy is released. What isn't in square brackets is a gas. py is pyridine.", "series": [{"series": "On fluorides and fluorinated surfaces, a metal atom takes 1 py", "what_changes": "the surface", "here": "LiF(100)"}, {"series": "On LiF(100), one Li atom takes 1 of a neutral base", "what_changes": "the ligand", "here": "py"}, {"series": "On LiF(100), one Li atom takes one py after another", "what_changes": "their number", "here": 1}], "method": {"slab": "The slab was cut from the crystal, at r²SCAN+rVV10's lattice, as a stoichiometric and nonpolar one whose ending the learned potential PET-MAD chose. Both its sides were relaxed in r²SCAN+rVV10 before its lowest atoms were held. For this record DFT relaxed all but the 60 held atoms of the slab's 150 (Li₇₅F₇₅), in a periodic cell of 11.58 by 11.58 Å at 118° (1.18 nm²) that is 27.5 Å high.", "dft": "Plane-wave PAW DFT in our DFT code, with a cutoff of 570 eV (around which the plane waves fade out), the Γ point alone, Gaussian smearing of 0.02 eV and a dipole correction. Each gas is one molecule in a box, at the same cutoff. Structures were converged on r²SCAN+rVV10's own forces, to 0.03 eV/Å unless a doubt says otherwise, by our optimiser, in which a learned potential only chooses the next point. Each energy is then a single point with a search for lower electronic states, magnetic ones included. The values in HSE06-D3(BJ), rev-vdW-DF2, RPBE and ωB97M-V are such single points on r²SCAN+rVV10's structures, and not those methods' own minima or saddles. RPBE has no dispersion term, so can put a state that dispersion binds, as it does a large adsorbed molecule, far too high.", "search": "Each changed surface was searched with the potential PET-MAD-S 1.6, learned from r²SCAN without spin, with D3(BJ) added, in 144 to 480 relaxations from random starts, short hot dynamics, ligands placed anew and hops of anions. Only forms in which every ligand is whole and bonded to the reacting atom, and no other metal atom has moved by over 1.6 Å, were counted. Those counts include a deeper search, from new starts and with more moves of anions, for the surface without its Li atom and 1 F. The vacancy was also searched without the limit on moves, which gained 0.1 eV at most. Molecules' shapes and spins were searched with the learned potential OrbMol-v2. DFT relaxed the lowest one or few of each, and its own lowest is given. A lower form may exist.", "crystal": "The bulk crystal is LiF in the space group Fm-3m, relaxed in r²SCAN+rVV10, with a 9×9×9 mesh of k-points."}, "known_errors": ["This sort of step hasn't been checked against measurements on surfaces.", "A search with twice the effort and another seed led DFT to a form of one of the changed surfaces over 0.1 eV lower in 11 of 46 repeated cases (by up to 1.33 eV). Those repeats were made without any deeper search. On halides, slabs with 1.5 to 2.1 times the atoms changed 12 cases' energies by 0.076 eV on average (2.1% of their mean size), and by at most 0.22. VASP, on the same structures and where it found the same total moments, changed 26 cases' energies by 0.035 eV on average (1.3% of their mean size), and by at most 0.18. A finer k-mesh changed 24 cases' energies by 0.007 eV on average (0.2% of their mean size), and by at most 0.08.", "With two or more ligands on the atom, one search alone can miss a far lower form. ", "Molecules and crystals passed our check of the changes between like cases, against measured or tabulated enthalpies, which include the vibrations that these energies lack. r²SCAN+rVV10's mean errors, with their shares of the enthalpies' mean size, were 0.17 eV (5%) for 19 sublimations of halides, 0.10 eV (9%) for 13 gaseous dimers and adducts, 0.31 eV (33%) for 9 gas reactions that each exchange two to four F for Cl (half of it from InF₃ alone) and 0.33 eV (35%) for 4 reactions that form gaseous acetylacetonates. In the first two groups its values mostly lie above the enthalpies. On r²SCAN+rVV10's structures the four shares were 4, 8, 50 and 52% in HSE06-D3(BJ); 11, 10, 39 and 46% in rev-vdW-DF2; 43, 42, 41 and 53% in RPBE; 4, 5, 35 and 24% in ωB97M-V.", "Energies are electronic ones, extrapolated to no smearing, with no zero-point, thermal or entropy terms and no spin–orbit coupling. They hold for this slab and coverage, and the slab's size wasn't varied for this case.", "These are differences between minima. No barrier was calculated, nor any decomposition of the ligands, and each gas is the one written molecule, though some would condense or form larger ones."], "values": [{"quantity": "energy to take up the last ligand", "definition": "[the starting surface] + pyridine → [the surface with 1 py on its Li atom]", "eV": {"r²SCAN+rVV10": -0.51, "HSE06-D3(BJ)": -0.63, "rev-vdW-DF2": -0.43, "RPBE": -0.04, "ωB97M-V": -0.5}, "agreement": "The 4 methods with dispersion agree on the sign, and span 0.20 eV, or 39% of r²SCAN+rVV10's value. RPBE, without dispersion, has the same sign as r²SCAN+rVV10."}, {"quantity": "energy for the atom to leave with its ligands", "definition": "[the surface with 1 py on its Li atom] → [the surface without its Li atom and 1 F] + LiF(py)", "eV": {"r²SCAN+rVV10": 3.72, "HSE06-D3(BJ)": 3.86, "rev-vdW-DF2": 3.3, "RPBE": 2.46, "ωB97M-V": 3.61}, "agreement": "The 4 methods with dispersion agree on the sign, and span 0.56 eV, or 15% of r²SCAN+rVV10's value. RPBE, without dispersion, has the same sign as r²SCAN+rVV10."}, {"quantity": "energy for the atom to leave as its plain halide", "definition": "[the starting surface] → [the surface without its Li atom and 1 F] + LiF", "eV": {"r²SCAN+rVV10": 4.18, "HSE06-D3(BJ)": 4.22, "rev-vdW-DF2": 3.79, "RPBE": 3.25, "ωB97M-V": 4.07}, "agreement": "The 4 methods with dispersion agree on the sign, and span 0.43 eV, or 10% of r²SCAN+rVV10's value. RPBE, without dispersion, has the same sign as r²SCAN+rVV10."}, {"quantity": "energy of the whole removal from this site", "definition": "[the starting surface] + pyridine → [the surface without its Li atom and 1 F] + LiF(py)", "eV": {"r²SCAN+rVV10": 3.21, "HSE06-D3(BJ)": 3.24, "rev-vdW-DF2": 2.86, "RPBE": 2.43, "ωB97M-V": 3.11}, "agreement": "The 4 methods with dispersion agree on the sign, and span 0.38 eV, or 12% of r²SCAN+rVV10's value. RPBE, without dispersion, has the same sign as r²SCAN+rVV10."}, {"quantity": "energy of the whole removal from the bulk crystal", "definition": "[one Li atom's share of the bulk crystal] + pyridine → LiF(py)", "eV": {"r²SCAN+rVV10": 2.05, "HSE06-D3(BJ)": 2.14, "rev-vdW-DF2": 1.8, "RPBE": 1.51, "ωB97M-V": 1.97}, "agreement": "The 4 methods with dispersion agree on the sign, and span 0.34 eV, or 17% of r²SCAN+rVV10's value. RPBE, without dispersion, has the same sign as r²SCAN+rVV10."}], "states": {"about": "All of these are r²SCAN+rVV10's, unless a key names another method. An atom's number is its place in the cell, and a bonded neighbour is any atom within about 1.3 times the sum of the covalent radii. A slab's gap and edges are those of the whole thin slab at its k-points, surface states and underside included, so they aren't the material's own. Where a molecule has no bound empty level, its LUMO is a state of its box. The dipole is the whole cell's, and is positive where its positive end is on top. Numbers differ from state to state. Positions are those of the reacting atom, its ligands and their bonded neighbours, or of the atoms around a vacancy, with the vacuum along +z.", "each": [{"state": "the starting surface", "formula": "Li₇₅F₇₅", "bonded_neighbours_Å": {"Li52": "F110 1.95, F129 1.99, F124 1.99, F122 1.99, F123 1.99"}, "bonds_that_tie_it_to_the_surface_Å": {"Li52": [1.95, 1.99, 1.99, 1.99, 1.99]}, "bader_charges_e": {"Li52": 0.92}, "gap_eV": {"r²SCAN+rVV10": 7.77, "HSE06-D3(BJ)": 8.75}, "band_edges_from_the_vacuum_eV": {"r²SCAN+rVV10": {"highest_filled": -8.18, "lowest_empty": -0.41}, "HSE06-D3(BJ)": {"highest_filled": -9.27, "lowest_empty": -0.53}}, "dipole_e_Å": -0.02, "positions_Å": "Li52 5.80 5.79 13.93; F110 5.79 5.79 11.98; F122 6.81 7.50 13.99; F123 4.77 4.09 13.99; F124 7.50 4.77 13.99; F129 4.09 6.81 13.99"}, {"state": "the surface with 1 py on its Li atom", "formula": "Li₇₅C₅H₅NF₇₅", "other_starts_relaxed_by_dft_lie_higher_by_eV": [0.02], "bonded_neighbours_Å": {"Li52": "F122 2.02, F124 2.02, F129 2.03, F123 2.03, F110 2.17, N151 2.15"}, "bonds_that_tie_it_to_the_surface_Å": {"Li52": [2.02, 2.02, 2.03, 2.03, 2.17]}, "ligands'_bonds_to_metal_atoms_Å": ["py: N151–Li52 2.15"], "rise_from_its_starting_place_Å": 0.23, "bader_charges_e": {"Li52": 0.91, "N151": -1.28, "sum over the ligands": 0.01}, "gap_eV": {"r²SCAN+rVV10": 4.84, "HSE06-D3(BJ)": 5.94}, "band_edges_from_the_vacuum_eV": {"r²SCAN+rVV10": {"highest_filled": -6.38, "lowest_empty": -1.54}, "HSE06-D3(BJ)": {"highest_filled": -7.1, "lowest_empty": -1.16}}, "dipole_e_Å": 0.52, "positions_Å": "Li52 5.79 5.80 14.16; F110 5.79 5.79 11.99; F122 6.83 7.52 13.98; F123 4.75 4.06 13.97; F124 7.52 4.76 14.00; F129 4.06 6.83 14.00; N151 5.76 5.77 16.31; C152 6.77 5.25 17.01; C153 6.77 5.15 18.39; C154 5.66 5.62 19.09; C155 4.61 6.17 18.37; C156 4.71 6.23 16.99; H157 7.61 4.89 16.42; H158 7.62 4.72 18.91; H159 5.63 5.56 20.17; H160 3.73 6.55 18.87; H161 3.91 6.66 16.39"}, {"state": "pyridine", "formula": "C₅H₅N", "bader_charges_e": {"N1": -1.24}}, {"state": "the surface without its Li atom and 1 F", "formula": "Li₇₄F₇₄", "other_starts_relaxed_by_dft_lie_higher_by_eV": [0.29, 0.37], "bonded_neighbours_Å": {"F109": "Li59 1.89, Li22 1.92, Li50 1.93, Li53 1.93, Li51 1.97", "F123": "Li46 1.85, Li73 1.90, Li52 1.90, Li51 1.93", "F121": "Li57 1.85, Li74 1.89, Li73 1.93, Li50 1.95", "F122": "Li61 1.85, Li55 1.89, Li52 1.93, Li53 1.96", "Li59": "F92 1.85, F109 1.89, F112 1.97, F111 1.97, F113 2.01", "Li57": "F130 1.83, F121 1.85, F111 1.93, F126 1.95", "Li61": "F129 1.83, F122 1.85, F112 1.93, F127 1.94", "Li60": "F132 1.81, F127 1.90, F126 1.90, F113 1.91"}, "gap_eV": {"r²SCAN+rVV10": 7.39, "HSE06-D3(BJ)": 8.46}, "dipole_e_Å": -0.04, "positions_Å": "Li57 5.30 8.70 13.92; Li59 4.14 6.78 11.80; Li60 2.19 7.95 13.91; Li61 3.00 4.86 13.92; F109 5.76 5.81 11.91; F121 6.83 7.66 14.01; F122 4.63 3.99 14.01; F123 7.63 4.69 14.00"}, {"state": "LiF(py)", "formula": "LiC₅H₅NF", "other_starts_relaxed_by_dft_lie_higher_by_eV": [0.0], "bonded_neighbours_Å": {"Li1": "F2 1.61, N3 2.01, C8 2.63"}, "bader_charges_e": {"Li1": 0.91, "F2": -0.91, "N3": -1.35}, "homo_lumo_gap_eV": {"r²SCAN+rVV10": 3.54, "HSE06-D3(BJ)": 5.03}, "positions_Å": "Li1 9.09 7.38 6.34; F2 10.64 7.71 6.07; N3 8.44 7.67 8.22; C4 7.33 7.57 8.96; C5 7.29 7.88 10.30; C6 8.45 8.33 10.92; C7 9.61 8.44 10.16; C8 9.57 8.10 8.82; H9 6.45 7.22 8.44; H10 6.36 7.78 10.85; H11 8.45 8.58 11.97; H12 10.54 8.78 10.60; H13 10.43 8.16 8.16"}, {"state": "LiF", "formula": "LiF", "bonded_neighbours_Å": {"Li1": "F2 1.57"}, "bader_charges_e": {"Li1": 0.93, "F2": -0.93}}]}, "run_times": ["r²SCAN+rVV10 relaxation in our DFT code, with the learned potential PET-MAD choosing the steps, 9 runs (148 to 161 atoms): 31 to 317 s each on 16 vCPUs (AMD EPYC, Intel Xeon).", "r²SCAN+rVV10 single point in our DFT code, with a search for lower electronic states, 9 runs (148 to 161 atoms): 37 to 202 s each on 16 vCPUs (AMD EPYC, Intel Xeon).", "search for low forms with the learned potential PET-MAD and D3(BJ), 5 runs (148 to 161 atoms): 2,216 to 4,570 s each on 16 vCPUs (AMD EPYC).", "search for low forms with the learned potential PET-MAD and D3(BJ) (150 atoms): 2,398 s on 32 vCPUs (AMD EPYC).", "rev-vdW-DF2 single point in our DFT code, with a search for lower electronic states, 4 runs (148 to 161 atoms): 28 to 58 s each on 16 vCPUs (AMD EPYC, Intel Xeon).", "RPBE single point in our DFT code, with a search for lower electronic states, 4 runs (148 to 161 atoms): 17 to 29 s each on 16 vCPUs (AMD EPYC).", "HSE06-D3(BJ) single point in our DFT code, with a search for lower electronic states, 3 runs (148 to 150 atoms): 11 to 21 s each on one H200.", "ωB97M-V single point in our DFT code, with a search for lower electronic states, 3 runs (148 to 150 atoms): 18 to 25 s each on one H200.", "HSE06-D3(BJ) single point in our DFT code, with a search for lower electronic states (161 atoms): 34 s on one H100.", "ωB97M-V single point in our DFT code, with a search for lower electronic states (161 atoms): 23 s on one H100.", "search for a molecule's low forms with the learned potential OrbMol-v2, 3 runs (2 to 13 atoms): 13 to 45 s each on 8 vCPUs (AMD EPYC, Intel Xeon).", "r²SCAN+rVV10 relaxation of a molecule in our DFT code, with the learned potential OrbMol-v2 choosing the steps, 4 runs (2 to 13 atoms): 14 to 208 s each on 16 vCPUs (AMD EPYC, Intel Xeon).", "r²SCAN+rVV10 single point of a molecule in our DFT code, with a search for lower electronic states, 4 runs (2 to 13 atoms): 37 to 235 s each on 8 vCPUs (AMD EPYC, Intel Xeon).", "rev-vdW-DF2 single point of a molecule in our DFT code, with a search for lower electronic states, 3 runs (2 to 13 atoms): 20 to 110 s each on 8 vCPUs (AMD EPYC, Intel Xeon).", "RPBE single point of a molecule in our DFT code, with a search for lower electronic states, 3 runs (2 to 13 atoms): 9 to 61 s each on 8 vCPUs (AMD EPYC, Intel Xeon).", "HSE06-D3(BJ) single point of a molecule in our DFT code, with a search for lower electronic states, 2 runs (2 to 11 atoms): 18 to 37 s each on 8 vCPUs (AMD EPYC).", "ωB97M-V single point of a molecule in our DFT code, with a search for lower electronic states, 2 runs (2 to 11 atoms): 49 to 92 s each on 8 vCPUs (AMD EPYC).", "HSE06-D3(BJ) single point of a molecule in our DFT code, with a search for lower electronic states (13 atoms): 12 s on one H100.", "ωB97M-V single point of a molecule in our DFT code, with a search for lower electronic states (13 atoms): 78 s on 16 vCPUs (AMD EPYC).", "r²SCAN+rVV10 single point of the bulk crystal in our DFT code, with a search for lower electronic states (2 atoms): 3 s on 16 vCPUs (AMD EPYC).", "rev-vdW-DF2 single point of the bulk crystal in our DFT code, with a search for lower electronic states (2 atoms): 4 s on 16 vCPUs (AMD EPYC).", "RPBE single point of the bulk crystal in our DFT code, with a search for lower electronic states (2 atoms): 3 s on 16 vCPUs (AMD EPYC).", "HSE06-D3(BJ) single point of the bulk crystal in our DFT code, with a search for lower electronic states (2 atoms): 16 s on 16 vCPUs (AMD EPYC).", "ωB97M-V single point of the bulk crystal in our DFT code, with a search for lower electronic states (2 atoms): 17 s on one H200."]}